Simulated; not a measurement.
{"formula": "La7In", "space_group": "Fm-3m", "property": "electric field gradients and quadrupole couplings", "method": {"name": "r²SCAN", "program": "dft", "known_error": "In our tests on 74 crystals, 83 quadrupole couplings of various elements lay typically 10% from the measured ones, and within 25% four times in five, though small ones can be far off."}, "notes": ["The gradients are for atoms at rest. Vzz is the tensor's principal value of largest size. A coupling is the size of eQVzz/h, for the isotope's tabulated quadrupole moment Q (Stone, IAEA, INDC(NDS)-0833, 2021). A site's number counts its element's sites in the structure's order.", "Spin–orbit coupling is left out, which can move the gradients at and beside In. In our tests it moved some heavy elements' by next to nothing, and Bi's in Bi₂Se₃ by over half."], "values": {"sites": {"La1": {"Vzz_1e21_V_per_m2": 0.0}, "La2": {"Vzz_1e21_V_per_m2": -8.93, "asymmetry": 0.07, "Vzz_axis": "along ⟨110⟩ (towards a neighbouring In)", "isotope": "139La", "quadrupole_coupling_size_MHz": 44.5, "highest_NQR_line_MHz": 9.52}, "In": {"Vzz_1e21_V_per_m2": 0.0}}}, "structure": {"cell": {"a": 10.298}, "sites": [["La", "4a", 0, 0, 0], ["La", "24d", 0, 0.25, 0.25], ["In", "4b", 0.5, 0.5, 0.5]], "relaxed_in": "r²SCAN", "starting_structure": "a calculated one from the Alexandria database"}, "ground_state": {"method": "r²SCAN", "program": "dft", "energy_above_hull_meV_per_atom": 47, "magnetic_order": "none"}, "run_times": {"this_property": ["r²SCAN single point with electric field gradients, 2 runs (8 atoms): 12 s (9×9×9 k-mesh) and 13 s (11×11×11 k-mesh) on 4 vCPUs (AMD EPYC)."]}}